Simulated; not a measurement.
{"formula": "KErS2", "space_group": "R-3m", "property": "Seebeck coefficient against doping and temperature", "of": {"carriers": "electrons"}, "method": {"name": "Boltzmann equation at a constant relaxation time, on r²SCAN's bands with spin–orbit coupling and without rVV10", "program": "VASP 6.6.1 and BoltzTraP2 26.3.1", "known_error": "In our only tests with gaps over 1 eV in r²SCAN, on three oxides and TiCoSb, whose gaps reach 2.2 eV, it fell short of all 14 measured coefficients, typically by a third."}, "notes": ["The bands are VASP's, with its own PAW files, since our DFT code can't give spin–orbit coupling with the PAW files that we made to hold 4f in the core. So their gap without the coupling can differ from the ground state's.", "BoltzTraP2 interpolated the bands from 245 k-points that symmetry leaves distinct, and misses further points near the edges by about 1 meV.", "Each mass is that of one parabolic band with as many electrons and the same conductivity or Seebeck coefficient.", "The values without an axis are for grains of all orientations side by side.", "While one sign of carrier conducts, the coefficient depends on how the relaxation time changes with energy, and not on its length. The second set of values has scattering in proportion to the density of states, which in doped crystals missed measurements by more, nearly always falling short, and sometimes had the wrong sign.", "The highest power factor is sought among the dopings of 10¹⁷ to 10²¹ per cm³ that give the coefficient the carriers' own sign, and leave the Fermi level within 0.5 eV of the gap.", "Doping only moves the Fermi level in the static crystal's bands, which is crude at 10²¹ per cm³. Phonon drag and polarons are left out, and whether the crystal can be so doped or so heated isn't calculated.", "The remaining notes are on the crystal's structure and ground state.", "Er is calculated as trivalent, with its 4f electrons held in the core, so their moment and levels are left out. Its PAW file is pslibrary's, regenerated with an added f projector that was set by agreement with VASP.", "The gap in r²SCAN+rVV10 is usually too narrow, but the 4f levels that are left out, above all Pr's and Tb's, can really lie inside a wide gap, and make the real one narrower still."], "structure": {"cell": {"a": 3.978, "c": 21.777}, "sites": [["K", "3a", 0, 0, 0], ["Er", "3b", 0, 0, 0.5], ["S", "6c", 0, 0, 0.2341]], "relaxed_in": "r²SCAN+rVV10", "starting_structure": "a measured one from the Crystallography Open Database"}, "values": {"net_doping_per_cm3": [1e+18, 1e+19, 1e+20, 1e+21], "seebeck_coefficient_microvolt_per_K": {"300 K": [-535, -338, -156, -43], "600 K": [-626, -428, -236, -83], "900 K": [-680, -482, -288, -118]}, "seebeck_coefficient_with_scattering_by_density_of_states_microvolt_per_K": {"300 K": [-484, -289, -117, -23], "600 K": [-575, -378, -189, -48], "900 K": [-627, -429, -236, -74]}, "seebeck_coefficient_by_axis_microvolt_per_K": {"a": {"300 K": [-535, -339, -156, -44], "600 K": [-628, -430, -238, -87], "900 K": [-684, -486, -291, -124]}, "c": {"300 K": [-533, -336, -153, -38], "600 K": [-620, -423, -230, -72], "900 K": [-669, -470, -275, -97]}}, "conductivity_over_relaxation_time_1e18_per_ohm_m_s": {"300 K": [0.052, 0.52, 5.1, 46], "600 K": [0.05, 0.5, 4.9, 45], "900 K": [0.048, 0.48, 4.8, 44]}, "conductivity_over_relaxation_time_by_axis_1e18_per_ohm_m_s": {"a": {"300 K": [0.058, 0.58, 5.8, 53], "600 K": [0.057, 0.57, 5.6, 53], "900 K": [0.055, 0.55, 5.5, 52]}, "c": {"300 K": [0.039, 0.39, 3.8, 32], "600 K": [0.036, 0.36, 3.6, 30], "900 K": [0.034, 0.34, 3.3, 28]}}, "fermi_level_above_the_conduction_band_bottom_eV": {"300 K": [-0.1, -0.03, 0.04, 0.25], "600 K": [-0.25, -0.13, 0.01, 0.24], "900 K": [-0.42, -0.24, -0.05, 0.22]}, "conductivity_mass_in_electron_masses": {"300 K": [0.54, 0.54, 0.55, 0.61], "600 K": [0.56, 0.56, 0.57, 0.62], "900 K": [0.59, 0.59, 0.59, 0.64]}, "seebeck_mass_in_electron_masses": {"300 K": [1.4, 1.4, 1.4, 1.4], "600 K": [1.4, 1.4, 1.4, 1.5], "900 K": [1.4, 1.4, 1.4, 1.5]}, "highest_power_factor_over_relaxation_time_1e10_W_per_m_K2_s": {"300 K": 13, "600 K": 35, "900 K": 63}, "doping_at_that_power_factor_per_cm3": {"300 K": 1e+20, "600 K": 4e+20, "900 K": 8e+20}, "seebeck_coefficient_at_that_power_factor_microvolt_per_K": {"300 K": -132, "600 K": -132, "900 K": -132}, "gap_of_these_bands_eV": 2.65}, "ground_state": {"method": "r²SCAN+rVV10", "program": "our DFT code", "energy_above_hull_meV_per_atom": 0, "magnetic_order_without_4f_moments": "none"}, "notes_on_the_results": {"notes": ["The bands have a gap of 2.65 eV, against a gap of 2.72 eV without spin–orbit coupling. The 4f electrons of Er are held in the core. That leaves out their moments, which would scatter the carriers, and their levels, which may lie in the gap and trap them.", "Within 0.3 eV of their bottom, the conduction bands have minima at the zone-boundary point k = (0, 0.5, 1) (3 valleys). Here k is in the reciprocal axes of the conventional cell. Valleys with a barrier of under 15 meV between them count as one."]}, "run_times": {"this_property": ["VASP, r²SCAN single point, 2 runs (4 atoms): 14 s (49 k-points, light settings) and 26 s (242 k-points) on 4 vCPUs (Intel Xeon).", "VASP, r²SCAN single point with band energies (4 atoms, 108 k-points, bands at 118 k-points): 1.8 min on 4 vCPUs (AMD EPYC).", "VASP, r²SCAN+SOC single point with band energies, 3 runs (4 atoms, 108 k-points): from 9.3 min (bands at 102 k-points) to 21 min (bands at 133 k-points) on 4 vCPUs (AMD EPYC), summing to 42 min.", "BoltzTraP2, band interpolation and Boltzmann transport (4 atoms, 4 bands, 245 irreducible k-points): 8 s on 4 vCPUs (AMD EPYC).", "BoltzTraP2, band interpolation and search for valleys (4 atoms, 4 bands, 245 irreducible k-points): 6 s on 4 vCPUs (AMD EPYC).", "Together these used 3.0 vCPU-hours."]}}